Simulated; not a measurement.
{"reaction": "[Co(C₂H₆O₇P₂)(H₂O)₄]⁺ ⇌ [Co(C₂H₅O₇P₂)(H₂O)₃] + H₂O + H⁺", "what": "Loss of a proton from Co(III) with 1 × 1-hydroxyethane-1,1-diphosphonate, at a net charge of +1", "ligand": {"name": "1-hydroxyethane-1,1-diphosphonate", "as_a_neutral_molecule": "C₂H₈O₇P₂", "SMILES_without_its_movable_protons,_and_with_its_donors_numbered": "[O-:1]P([O-:2])(=[O:3])C(C)([O-:7])P([O-:4])([O-:5])=[O:6]"}, "about": "An equilibrium in water at 25 °C and infinite dilution, of the sort that decides what wet etches, cleans and polishes dissolve and keep in solution. A complex here has one central atom, and is given in its lowest form found, with whatever number of bound waters that has. Ions and ligands are crossed to fill series, so many of these species would really precipitate, polymerise or react further, or form too slowly to be seen, and none of that is considered.", "series": ["Loss of a proton from M(III) with 1 × 1-hydroxyethane-1,1-diphosphonate, at a net charge of +1", "Loss of a proton from Co(III) with 1 × L, at a net charge of +1", "Loss of a proton from Co(III) with n × 1-hydroxyethane-1,1-diphosphonate, at a net charge of +3 − 2n", "Loss of a proton from Co(III) with 1 × 1-hydroxyethane-1,1-diphosphonate, at a net charge of q"], "method": {"solvent": "There are two models of the water, both inside a continuum. The fuller one gives each solute 12 explicit outer waters, beyond any that are bound to its centre. The other has no outer waters. The continuum has no hydrogen bonds, and hydrates small or highly charged ions too weakly, so without outer waters a reaction that neutralises charge is often too favourable by many powers of ten.", "structures": "The learned potential OrbMol-v2, with a cheap continuum and corrections from DFT, searched the number of bound waters, the donors, the protons' places, the shape and the conformation. The lowest forms were then relaxed in B3LYP-D4 by PySCF, in C-PCM water with SMD's radii, with def2-SVP on H to F, def2-TZVP on heavier atoms (less the main groups' f functions), and diffuse functions on N, chalcogens and halogens. They were ranked by their free energy in ωB97M-V, the main method, less 8 kJ/mol for each bound water, which is our estimate of its gain from outer waters. The lowest was given outer waters, as were any close second and any likely form with one or two more bound waters, which may last only among outer ones. The lowest of those was then taken, by that method and the potential's vibrations, or by DFT's own where those were in doubt. It's used in every method. The model with no outer waters uses the form from which that cluster was begun, which needn't be its own lowest. Except under its clusters, a species is described below as it is with no outer waters.", "outer_waters": "The learned potential searched about 250 arrangements of the outer waters on that form, and B3LYP-D4 relaxed the whole of the likeliest cluster in which the solute keeps its protons and ligands. Its vibrations are from one-sided differences of DFT's forces, less the potential's estimate of their anharmonic error. A solute X has the chemical potential of X(H₂O)₁₂, less that of (H₂O)₁₂ at a twelfth of the liquid's concentration. One minimum so stands for the liquid's many arrangements. Bound waters may come off as it relaxes, which leaves more than 12 outer ones, and those further ones are subtracted at water's own chemical potential. The solute's conformation isn't searched again among the waters, so it may keep an inner hydrogen bond that they would really open. A free ligand, or an ion with only water's ligands, usually has the mean of two or three independent searches. Any CCSD(T) value with outer waters is ωB97M-V's, plus what CCSD(T) changes in the reaction without them, in which each proton is for this counted as H₃O⁺ less H₂O. There is none if a species has another form among the waters.", "free_energies": "All methods share the terms for nuclear motion: a rigid rotor with B3LYP-D4's unscaled harmonic vibrations, from differences of its forces, with Grimme's free-rotor entropy for modes under about 100 cm⁻¹. Small imaginary wavenumbers, which waters' nearly free turns often give, count as real. The terms include the spin's multiplicity and the symmetry number, which for a complex and its clusters is that of its donors on the nearest ideal polyhedron, halved if it's chiral and its ligand isn't. A linear complex has the whole molecule's, if that is larger. Other forms, conformers and orbital degeneracy aren't counted. Solutes are at 1 mol/L, and water is the pure liquid.", "stand_ins": "So it searched again, with a closed-shell element standing in for the centre, for the forms of [Co(C₂H₆O₇P₂)(H₂O)₄]⁺, and for the forms of [Co(C₂H₅O₇P₂)(H₂O)₃]. DFT relaxed both results with the real element, and the second was taken if it was clearly lower or a new form.", "energies": "Final energies are single points by PySCF, in the def2-TZVPD basis with density fitting, in SMD's continuum of water at 25 °C, with SMD18's radii for Br and I and at least 2 Å for each metal. Elements past Kr have def2's scalar-relativistic core potentials, and there is no other relativity, no spin–orbit coupling and no counterpoise correction. The second continuum is C-PCM, with 1.2 times the van der Waals radii (1.32 Å for H, and at least 2.4 Å for metals) and no surface tensions. The values in a vacuum are on the same structures. There most ions with two or more negative charges don't bind their last electrons, which only the basis holds in. Open shells are unrestricted. Several fillings of the centre's open shell were tried where its levels lie close. ", "water": "With outer waters, a water molecule's chemical potential is the step from (H₂O)₁₂ to (H₂O)₁₃, by the means of about 16 searches of each. Without them, it's that of one molecule in the continuum, at 55.34 mol/L.", "protons": "With outer waters, the proton's chemical potential is calculated, as the step from (H₂O)₁₂ to H⁺(H₂O)₁₂. Without them it isn't calculated: its hydration free energy is −1112.5 kJ/mol, which Tissandier and colleagues derived from measurements (as given by Kelly, Cramer and Truhlar, J. Phys. Chem. B 111, 408).", "properties": "Charges, spins and Wiberg's bond orders are of ωB97M-V's orbitals in SMD, in intrinsic atomic orbitals that are built on the free atoms' Hartree–Fock orbitals. The frontier levels are that calculation's too, where the lowest empty one is often a diffuse state, and the dipole is about the centre of mass.", "tests": "Of 464 species that were searched again with twice the starts, 13 came out over 14 kJ/mol lower with outer waters, which is 2.5 powers of ten in a constant, and 13 as much higher. The largest fall was 25 kJ/mol. Of 925 searches of outer waters on ions that had several, 1 ended over 25 kJ/mol above their middle one, or the lower of two. Such a stray is left out, but wouldn't be noticed in a complex with a ligand, which nearly always has only one. In 189 reactions with no outer waters, ωB97M-V/def2-QZVPPD was 2.9 kJ/mol from the main method on average (4.2% of their free energies' mean size). In 189 reactions with no outer waters, ωB97M-V by Psi4 was 0.9 kJ/mol from the main method on average (1.3% of their free energies' mean size).", "runs": "The runs below include those on rival forms, whose warnings needn't apply to the forms that are used."}, "doubts": ["Some of these results are doubtful; see the notes after them."], "results": [{"model": "with 12 outer waters", "equation": "[Co(C₂H₆O₇P₂)(H₂O)₄]⁺ ⇌ [Co(C₂H₅O₇P₂)(H₂O)₃] + H₂O + H⁺", "known_error": "Against 183 pKa values of complexes and oxoacids that were measured, or follow from measured constants, ωB97M-V's values with 12 outer waters were 1.6 powers of ten off on average (26% of their mean size), with a mean error of −0.3. The other methods' average misses were: PBE0-D3(BJ) 2.2, r²SCAN-D4 2.6, CCSD(T) 2.1 (on 81). Between like-charged cases that differ only in the ion or the ligand, the 1548 changes were off by 55% of their measured mean size, and 90% of the 1221 of a power of ten or more had the right sign. Within one oxidation state, the 563 changes were off by 80% of their measured mean size, and 85% of the 362 of a power of ten or more had the right sign. The check of ωB97M-V, whose marks were 2 powers of ten, 50% and 85%, was missed. For the 50 with this case's charges, the mean error was −0.1, with a standard deviation of 2.5. For the 4 with this ligand, the mean error was +0.4. Too few have this ion to give an error for those.", "scatter": "Independent searches of one solute's outer waters scatter by about 6 kJ/mol, which here is a standard deviation of about 1.4 in the value.", "pKa": {"ωB97M-V": 1.7, "PBE0-D3(BJ)": -5.1, "r²SCAN-D4": 2.7}, "agreement": "The 3 methods differ in sign, and span 7.8, or 459% of ωB97M-V's value. They share the structures and the model of the water, whose errors aren't in that spread."}, {"model": "with no outer waters", "equation": "[Co(C₂H₆O₇P₂)(H₂O)₄]⁺ ⇌ [Co(C₂H₅O₇P₂)(H₂O)₃] + H₂O + H⁺", "known_error": "Against 184 pKa values of complexes and oxoacids that were measured, or follow from measured constants, ωB97M-V's values with no outer waters were 3.7 powers of ten off on average (61% of their mean size), with a mean error of −1.6. The other methods' average misses were: PBE0-D3(BJ) 3.7, r²SCAN-D4 3.6, LC-ωPBE-D3(BJ) 3.8, CCSD(T) 4.3 (on 98). Between like-charged cases that differ only in the ion or the ligand, the 1583 changes were off by 91% of their measured mean size, and 87% of the 1256 of a power of ten or more had the right sign. Within one oxidation state, the 564 changes were off by 118% of their measured mean size, and 85% of the 363 of a power of ten or more had the right sign. The check of ωB97M-V, whose marks were 2 powers of ten, 50% and 85%, was missed. For the 50 with this case's charges, the mean error was −2.6, with a standard deviation of 3.1. For the 4 with this ligand, the mean error was +0.4. Too few have this ion to give an error for those.", "pKa": {"ωB97M-V": -4.9, "PBE0-D3(BJ)": -7.4, "r²SCAN-D4": 0.8, "LC-ωPBE-D3(BJ)": -2.2}, "agreement": "The 4 methods differ in sign, and span 8.2, or 167% of ωB97M-V's value. They share the structures and the model of the water, whose errors aren't in that spread.", "in_another_continuum": {"ωB97M-V in C-PCM": -7.4}}], "free_energy's_parts_kJ_per_mol": {"ωB97M-V energy in a vacuum": 1111.5, "ωB97M-V SMD solvation": 92.8, "the protons' cited hydration": -1112.5, "B3LYP-D4 nuclear motion, with spin and symmetry": -119.9, "total with no outer waters": -28.1, "ωB97M-V change to the model with outer waters": 37.9, "total with 12 outer waters": 9.8}, "species": [{"species": "[Co(C₂H₆O₇P₂)(H₂O)₄]⁺", "spin": "singlet", "spins_tried": ["singlet", "quintet"], "coordination_number": 6, "shape": "octahedral", "opposite_each_other": ["H₂O and H₂O", "H₂O and phosphoryl O of C₂H₆O₇P₂", "H₂O and phosphoryl O of C₂H₆O₇P₂"], "bonds_to_the_centre": [{"donor": "phosphoryl O of C₂H₆O₇P₂", "B3LYP-D4_lengths_Å": [1.887, 1.891], "ωB97M-V_bond_orders": [0.43, 0.42]}, {"donor": "H₂O", "B3LYP-D4_lengths_Å": [1.924, 1.928, 1.937, 1.942], "ωB97M-V_bond_orders": [0.36, 0.36, 0.31, 0.31]}], "ωB97M-V_charges_e": {"Co": 1.5, "C₂H₆O₇P₂": -1.19, "H₂O, on average": 0.17}, "the_ligands'_movable_protons_are_on": {"phosphoryl O": 2, "alcohol O": 1}, "most_positive_proton": {"on": "O", "ωB97M-V_charge_e": 0.453, "B3LYP-D4_bond_length_Å": 0.974}, "ωB97M-V_levels_eV": {"highest filled": -10.205, "lowest empty": -0.842}, "ωB97M-V_dipole_D": 17.01, "ωB97M-V_SMD_solvation_energy_kJ_per_mol": -383.7, "B3LYP-D4_zero_point_energy_kJ_per_mol": 559.9, "symmetry_number": 2, "searched": {"relaxations by the learned potential": 924, "constitutions ranked by DFT": 94, "forms that DFT began to relax": 26}, "other_forms": [{"form": "[Co(C₂H₆O₇P₂)(H₂O)₃]⁺", "spin": "quintet", "shape": "octahedral", "donors": {"phosphoryl O of C₂H₆O₇P₂": 2, "alcohol O of C₂H₆O₇P₂": 1, "H₂O": 3}, "the_ligands'_movable_protons_are_on": {"phosphoryl O": 3}, "free_energy_above_it_with_no_outer_waters_kJ_per_mol": {"ωB97M-V": 6.1, "PBE0-D3(BJ)": -23.2, "r²SCAN-D4": 31.4, "LC-ωPBE-D3(BJ)": 7.1}}, {"form": "[Co(C₂H₆O₇P₂)(H₂O)₅]⁺", "spin": "singlet", "shape": "octahedral", "donors": {"phosphoryl O of C₂H₆O₇P₂": 1, "H₂O": 5}, "the_ligands'_movable_protons_are_on": {"phosphoryl O": 2, "alcohol O": 1}, "free_energy_above_it_with_no_outer_waters_kJ_per_mol": {"ωB97M-V": 31.0, "PBE0-D3(BJ)": 28.3, "r²SCAN-D4": 26.8, "LC-ωPBE-D3(BJ)": 32.0}}], "B3LYP-D4_harmonic_wavenumbers_cm⁻¹": "40 107 121 125 150 157 163 165 186 192 200 209 215 228 231 240 259 264 276 280 284 308 321 324 339 352 376 415 421 429 437 441 465 469 475 485 516 525 575 594 631 638 646 785 795 800 809 838 863 886 930 961 974 993 1017 1046 1068 1078 1118 1129 1152 1176 1326 1388 1433 1448 1574 1583 1610 1615 3009 3029 3050 3138 3161 3693 3698 3702 3705 3720 3743 3746 3775 3775", "B3LYP-D4_atoms_Å": "Co 0.000 0.000 0.000; O 1.257 -1.033 0.964; P 2.612 -1.465 0.358; O 3.413 -2.205 1.502; O 3.361 -0.341 -0.297; C 2.290 -2.778 -0.904; C 2.469 -4.202 -0.382; O 3.171 -2.584 -2.013; P 0.551 -2.525 -1.507; O 0.301 -0.996 -1.575; O 0.565 -3.055 -3.001; O -0.469 -3.268 -0.706; H 3.518 -4.360 -0.096; H 2.205 -4.921 -1.172; H 1.828 -4.386 0.489; O -1.352 -1.211 0.648; O 1.332 1.279 -0.540; O -1.375 0.982 -0.947; O -0.347 1.114 1.553; H -2.233 -0.935 0.337; H -1.302 0.849 -1.910; H 0.393 1.723 1.728; H 1.180 1.579 -1.454; H 3.407 -1.641 -2.078; H 1.378 -2.832 -3.494; H 3.736 -1.642 2.230; H -0.453 0.584 2.364; H -1.353 1.945 -0.800; H 2.228 0.816 -0.539; H -1.176 -2.112 0.233", "its_clusters_with_outer_waters": [{"hydrogen_bonds_given_to_the_outer_waters": 7, "hydrogen_bonds_taken_from_them": 4, "ωB97M-V_charge_on_them_e": 0.52, "B3LYP-D4_bonds_to_the_centre_Å": {"phosphoryl O of C₂H₆O₇P₂": [1.891, 1.901], "H₂O": [1.904, 1.915, 1.938, 1.941]}, "ωB97M-V_chemical_potential_less_that_with_no_outer_waters_kJ_per_mol": -62.3}], "the_first_cluster's_B3LYP-D4_atoms_Å": "Co 0.000 0.000 0.000; O 1.038 -1.258 0.977; P 2.508 -1.617 0.653; O 2.999 -2.509 1.842; O 3.372 -0.405 0.404; C 2.511 -2.645 -0.886; C 2.578 -4.145 -0.607; O 3.641 -2.283 -1.679; P 0.938 -2.225 -1.807; O 0.658 -0.717 -1.622; O 1.261 -2.416 -3.330; O -0.190 -3.111 -1.357; H 3.534 -4.386 -0.121; H 2.510 -4.705 -1.551; H 1.758 -4.462 0.048; O -1.460 -1.276 0.084; O 1.410 1.280 -0.009; O -1.141 1.133 -1.040; O -0.640 0.759 1.664; H -2.214 -0.909 -0.409; H -0.746 1.325 -1.936; H -0.034 1.499 1.976; H 1.448 1.928 -0.766; H 3.829 -1.337 -1.553; H 1.408 -1.546 -3.857; H 2.770 -2.080 2.756; H -0.597 0.078 2.399; H -1.424 2.012 -0.651; H 2.281 0.799 0.030; H -1.167 -2.087 -0.425; O -0.248 -3.315 2.384; H 0.201 -2.691 1.779; H -0.718 -3.936 1.783; O 0.467 4.491 0.463; H 0.755 3.912 1.202; H -0.467 4.221 0.308; O -1.185 -5.002 0.378; H -2.135 -5.040 0.188; H -0.815 -4.393 -0.301; O 1.542 3.319 -1.706; H 2.445 3.629 -1.874; H 1.185 3.875 -0.957; O 1.532 -0.218 -4.639; H 1.032 0.502 -4.180; H 2.452 0.088 -4.668; O -2.037 3.432 -0.057; H -2.678 3.873 -0.635; H -2.548 3.090 0.722; O 2.366 -1.248 3.992; H 1.386 -1.151 3.974; H 2.705 -0.360 3.731; O 3.258 1.118 2.800; H 3.457 0.673 1.946; H 4.086 1.539 3.077; O -0.447 -0.970 3.694; H -0.622 -1.883 3.358; H -1.048 -0.833 4.442; O 0.052 1.775 -3.370; H 0.623 2.443 -2.919; H -0.495 2.275 -3.995; O 0.984 2.657 2.577; H 1.843 2.173 2.672; H 0.758 2.968 3.467; O -3.054 2.136 2.081; H -3.845 1.609 1.891; H -2.299 1.517 1.973"}, {"species": "[Co(C₂H₅O₇P₂)(H₂O)₃]", "spin": "quintet", "spins_tried": ["singlet", "quintet"], "ωB97M-V_⟨S²⟩": 6.011, "coordination_number": 6, "shape": "octahedral", "opposite_each_other": ["H₂O and alcohol O of C₂H₅O₇P₂", "H₂O and phosphoryl O of C₂H₅O₇P₂", "H₂O and phosphoryl O of C₂H₅O₇P₂"], "bonds_to_the_centre": [{"donor": "alcohol O of C₂H₅O₇P₂", "B3LYP-D4_lengths_Å": [2.074], "ωB97M-V_bond_orders": [0.2]}, {"donor": "phosphoryl O of C₂H₅O₇P₂", "B3LYP-D4_lengths_Å": [2.09, 2.097], "ωB97M-V_bond_orders": [0.17, 0.18]}, {"donor": "H₂O", "B3LYP-D4_lengths_Å": [2.112, 2.117, 2.117], "ωB97M-V_bond_orders": [0.16, 0.16, 0.16]}], "ωB97M-V_charges_e": {"Co": 1.43, "C₂H₅O₇P₂": -1.7, "H₂O, on average": 0.09}, "ωB97M-V_spin_on_the_centre": 2.8, "the_ligands'_movable_protons_are_on": {"phosphoryl O": 2}, "most_positive_proton": {"on": "O", "ωB97M-V_charge_e": 0.44, "B3LYP-D4_bond_length_Å": 0.974}, "ωB97M-V_levels_eV": {"highest filled": -9.551, "lowest empty": -2.304}, "ωB97M-V_dipole_D": 22.3, "ωB97M-V_SMD_solvation_energy_kJ_per_mol": -260.0, "B3LYP-D4_zero_point_energy_kJ_per_mol": 442.1, "symmetry_number": 1, "searched": {"relaxations by the learned potential": 812, "constitutions ranked by DFT": 96, "forms that DFT began to relax": 27}, "other_forms": [{"form": "[Co(C₂H₅O₇P₂)(H₂O)₄]", "spin": "quintet", "shape": "octahedral", "donors": {"phosphoryl O of C₂H₅O₇P₂": 2, "H₂O": 4}, "the_ligands'_movable_protons_are_on": {"phosphoryl O": 2}, "free_energy_above_it_with_no_outer_waters_kJ_per_mol": {"ωB97M-V": 5.4, "PBE0-D3(BJ)": 11.3, "r²SCAN-D4": 28.1, "LC-ωPBE-D3(BJ)": 9.9}}, {"form": "[Co(C₂H₅O₇P₂)(H₂O)₃]", "spin": "singlet", "shape": "octahedral", "donors": {"phosphoryl O of C₂H₅O₇P₂": 2, "alcohol O of C₂H₅O₇P₂": 1, "H₂O": 3}, "the_ligands'_movable_protons_are_on": {"phosphoryl O": 2}, "free_energy_above_it_with_no_outer_waters_kJ_per_mol": {"ωB97M-V": 8.8, "PBE0-D3(BJ)": 38.0, "r²SCAN-D4": -15.1, "LC-ωPBE-D3(BJ)": 4.1}}], "B3LYP-D4_harmonic_wavenumbers_cm⁻¹": "52 72 76 110 112 118 124 131 136 147 156 161 172 183 194 207 226 235 245 254 283 297 304 334 340 351 373 381 399 402 410 424 427 445 467 479 527 548 560 568 582 599 700 844 865 940 1001 1010 1033 1043 1102 1164 1205 1248 1252 1376 1425 1427 1581 1582 1585 3043 3133 3138 3143 3732 3748 3749 3751 3825 3825 3826", "B3LYP-D4_atoms_Å": "Co 0.000 0.000 0.000; O 0.447 -0.600 1.951; P 1.930 -0.732 2.223; O 2.294 -2.224 2.656; O 2.593 0.187 3.197; C 2.718 -0.538 0.477; C 4.098 -1.156 0.340; O 1.797 -0.954 -0.399; P 2.721 1.401 0.206; O 1.230 1.685 0.213; O 3.515 1.723 -1.006; O 3.445 1.990 1.490; H 4.502 -0.948 -0.662; H 4.787 -0.749 1.092; H 4.032 -2.246 0.473; O -1.703 1.107 0.598; O -1.171 -1.746 -0.255; O -0.341 0.436 -2.038; H -2.498 0.587 0.803; H -1.154 -2.346 0.508; H -1.228 0.758 -2.268; H 1.810 -2.918 2.173; H 3.164 1.507 2.322; H -1.995 1.796 -0.021; H 0.279 1.081 -2.416; H -2.110 -1.613 -0.462", "forms_compared_with_outer_waters": {"about": "Each is from its own search, and as DFT left it. Their free energies are by ωB97M-V and the learned potential's vibrations, and are unsure by about 10 kJ/mol. ", "forms": [{"form": "[Co(C₂H₅O₇P₂)(H₂O)₃]", "spin": "quintet", "shape": "octahedral", "donors": {"phosphoryl O of C₂H₅O₇P₂": 2, "alcohol O of C₂H₅O₇P₂": 1, "H₂O": 3}, "the_ligands'_movable_protons_are_on": {"phosphoryl O": 2}, "free_energy_kJ_per_mol": 0}, {"form": "[Co(C₂H₅O₇P₂)(H₂O)₃]", "spin": "singlet", "shape": "octahedral", "donors": {"phosphoryl O of C₂H₅O₇P₂": 2, "alcohol O of C₂H₅O₇P₂": 1, "H₂O": 3}, "the_ligands'_movable_protons_are_on": {"phosphoryl O": 2}, "free_energy_kJ_per_mol": 1}, {"form": "[Co(C₂H₅O₇P₂)(H₂O)₄]", "spin": "quintet", "shape": "octahedral", "donors": {"phosphoryl O of C₂H₅O₇P₂": 2, "H₂O": 4}, "the_ligands'_movable_protons_are_on": {"phosphoryl O": 2}, "free_energy_kJ_per_mol": 26}]}, "its_clusters_with_outer_waters": [{"hydrogen_bonds_given_to_the_outer_waters": 7, "hydrogen_bonds_taken_from_them": 6, "ωB97M-V_charge_on_them_e": 0.23, "B3LYP-D4_bonds_to_the_centre_Å": {"alcohol O of C₂H₅O₇P₂": [2.037], "phosphoryl O of C₂H₅O₇P₂": [2.117, 2.122], "H₂O": [2.086, 2.098, 2.111]}, "ωB97M-V_chemical_potential_less_that_with_no_outer_waters_kJ_per_mol": -40.5}], "the_first_cluster's_B3LYP-D4_atoms_Å": "Co 0.000 0.000 0.000; O 0.583 -0.429 1.995; P 2.003 -0.973 2.139; O 2.006 -2.494 2.477; O 2.944 -0.220 3.025; C 2.658 -0.877 0.316; C 3.896 -1.724 0.083; O 1.588 -1.201 -0.432; P 2.915 0.993 0.002; O 1.486 1.507 0.036; O 3.679 1.187 -1.265; O 3.779 1.525 1.221; H 4.224 -1.619 -0.961; H 4.715 -1.411 0.745; H 3.668 -2.782 0.276; O -1.460 1.317 0.769; O -1.567 -1.393 -0.082; O -0.337 0.300 -2.037; H -2.324 1.245 0.330; H -1.793 -1.932 0.717; H -1.048 0.949 -2.282; H 1.304 -3.112 1.983; H 3.545 1.057 2.076; H -1.172 2.253 0.716; H 0.484 0.565 -2.536; H -2.388 -0.926 -0.352; O -2.275 4.146 -0.929; H -3.045 3.818 -0.408; H -1.508 4.080 -0.323; O 0.463 2.271 3.199; H -0.203 2.208 3.900; H 0.473 1.383 2.789; O -4.509 2.962 0.248; H -4.344 2.041 -0.042; H -4.539 2.917 1.216; O -2.324 2.006 -2.593; H -2.261 2.842 -2.055; H -2.495 2.275 -3.508; O 0.782 -3.662 -1.347; H 0.089 -3.314 -1.953; H 1.277 -2.849 -1.113; O 0.351 -4.009 1.358; H -0.545 -3.689 1.620; H 0.398 -3.921 0.372; O -0.012 3.676 0.806; H 0.083 3.427 1.752; H 0.648 3.088 0.376; O 1.924 0.894 -3.369; H 1.871 1.731 -3.854; H 2.608 1.042 -2.671; O -3.654 0.394 -0.834; H -3.326 0.867 -1.636; H -4.496 -0.017 -1.082; O -2.031 -2.893 2.115; H -1.907 -2.242 2.855; H -2.871 -3.349 2.274; O -1.347 -0.958 3.864; H -1.971 -0.216 3.871; H -0.634 -0.687 3.238; O -0.919 -2.256 -3.114; H -1.866 -2.410 -2.978; H -0.759 -1.360 -2.740"}], "notes_on_the_results": {"doubts": ["[Co(C₂H₅O₇P₂)(H₂O)₃]: Its C₂H₅O₇P₂ has a spin population of 1.1 in ωB97M-V, and so is largely a radical. The centre's oxidation state is only formal.", "[Co(C₂H₅O₇P₂)(H₂O)₃]: In a cluster with outer waters: Its C₂H₅O₇P₂ has a spin population of 1.1 in ωB97M-V, and so is largely a radical. The centre's oxidation state is only formal."]}, "run_times": ["a search by a learned potential (OrbMol-v2, with a cheap continuum), with single points and forces by B3LYP-D4 in C-PCM water in PySCF, 4 runs (32 to 33 atoms): 1,323 to 4,292 s each on 16 vCPUs (AMD EPYC, Intel Xeon).", "relaxation of the likeliest forms by B3LYP-D4 in C-PCM water, in PySCF, 6 runs (29 to 33 atoms): 1,415 to 7,152 s each on 16 vCPUs (AMD EPYC, Intel Xeon).", "a search by a learned potential (OrbMol-v2, with a cheap continuum and a closed-shell stand-in for the centre), with single points and forces by B3LYP-D4 in C-PCM water in PySCF, 2 runs (32 to 33 atoms): 2,840 to 3,632 s each on 16 vCPUs (AMD EPYC).", "a search by a learned potential (OrbMol-v2, with a cheap continuum), with single points by B3LYP-D4 in C-PCM water in PySCF (3 atoms): 18 s on 8 vCPUs (AMD EPYC).", "relaxation of the likeliest forms by B3LYP-D4 in C-PCM water, in PySCF (3 atoms): 17 s on 4 vCPUs (AMD EPYC).", "vibrations by B3LYP-D4 in C-PCM water, in PySCF (3 atoms): 5 s on 4 vCPUs (AMD EPYC).", "def2-TZVPD single points in PySCF, in four functionals in SMD water, and in ωB97M-V also in C-PCM and a vacuum (3 atoms): 11 s on 4 vCPUs (AMD EPYC).", "def2-TZVPD single points in PySCF, in four functionals in SMD water, and in ωB97M-V also in C-PCM and a vacuum, 20 runs (26 to 33 atoms): 1,227 to 4,635 s each on 8 vCPUs (AMD EPYC, Intel Xeon).", "vibrations by B3LYP-D4 in C-PCM water, in PySCF, 5 runs (26 to 33 atoms): 1,207 to 1,881 s each on 32 vCPUs (AMD EPYC, Intel Xeon).", "a search of outer waters by a learned potential (OrbMol-v2, with a cheap continuum), 4 runs (62 to 66 atoms): 1,365 to 1,747 s each on 32 vCPUs (AMD EPYC).", "relaxation with outer waters by B3LYP-D4 in C-PCM water, in PySCF, 4 runs (62 to 66 atoms): 1,475 to 8,283 s each on 32 vCPUs (AMD EPYC, Intel Xeon).", "vibrations with outer waters by B3LYP-D4 in C-PCM water, in PySCF, 11 runs (62 to 66 atoms): 2,859 to 4,229 s each on 32 vCPUs (AMD EPYC, Intel Xeon).", "def2-TZVPD single points in PySCF, in three functionals in SMD water, 2 runs (65 to 66 atoms): 1,215 to 1,813 s each on 60 vCPUs (AMD EPYC, Intel Xeon).", "vibrations by B3LYP-D4 in C-PCM water, in PySCF (26 atoms): 2,132 s on 16 vCPUs (Intel Xeon).", "def2-TZVPD single points in PySCF, in three functionals in SMD water, 2 runs (62 atoms): 1,934 to 3,391 s each on 32 vCPUs (AMD EPYC, Intel Xeon)."]}